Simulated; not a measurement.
{"formula": "Ru3Al2Si3", "space_group": "P-1", "property": "point defect", "of": {"defect": "interstitial Si"}, "method": {"name": "r²SCAN supercell at one k-point, searched from several starting structures in PBEsol, corrected for its size, and set against HSE06's band edges", "program": "VASP 6.6.1, with our DFT code for the band edges and the permittivity, and pydefect 0.10.1 for the correction"}, "notes": ["Charges from +4 to 0 were calculated, in a supercell of 80 atoms whose images lie 10.5 Å apart. There, at one mean-value k-point, away from Γ, VASP relaxed 20 defect structures with PBEsol, and then, with r²SCAN, the best at each charge that the defect held. A relaxation stops, often at its first step in the second functional, once it is predicted to gain under 4 meV more in the first or 8 meV in the second, and that gain is counted. One that runs out of steps may have up to 50 meV left. The size correction (after Kumagai and Oba) uses a static permittivity of 35 to 43 by axis, from our DFT code's perturbation theory with r²SCAN. That functional gives this crystal a direct gap of only 0.19 eV, so the permittivity is a rough one, from a coarse k-mesh that avoids the points of high symmetry.", "Each charge's spin was chosen at a k-point that splits degenerate levels, and in PBEsol unless another came close there, so a higher one may be the true one. Only its likeliest places were calculated, so a lower one may have been missed. Only the nearest neighbours are listed, so longer bonds may be left out.", "The remaining notes are on the crystal's structure and ground state.", "In an intermetallic compound, boride, carbide or silicide of a transition metal, the gap in r²SCAN can be too wide as well as too narrow."], "caution": "Some of these results are doubtful; see the notes after them.", "values": {"host_band_gap_eV": 0.6, "stable_charges": [2, 0], "further_charges_may_be_stable": true, "transition_levels": [{"charges": "+2/0", "above_valence_band_eV": 0.49, "below_conduction_band_eV": 0.11}], "formation_energy_with_fermi_level_at_valence_band_top_eV": {"+2": 3.21, "0": 4.2}, "formation_energy_with_fermi_level_in_mid_gap_eV": 3.81, "growth_for_these_energies": {"favours_the_defect": "most", "chemical_potentials_from_elements_at_0_K_eV": {"Si": -0.07}, "in_equilibrium_with": ["solid RuAl₂ from the Materials Project", "solid RuSi₂ from the Materials Project"]}, "opposite_growth": {"chemical_potentials_from_elements_at_0_K_eV": {"Si": -0.47}, "in_equilibrium_with": ["solid RuAl₂ from the Materials Project", "solid Ru₂AlSi from OQMD"], "adds_to_formation_energy_eV": 0.41}}, "structure": {"cell": {"a": 4.756, "b": 6.635, "c": 7.817, "alpha": 102.7, "beta": 106.35, "gamma": 100.59}, "sites": [["Ru", "2i", 0.0399, 0.2886, 0.4217], ["Ru", "2i", 0.1372, 0.32, 0.0571], ["Ru", "2i", 0.3683, 0.0269, 0.2343], ["Al", "2i", 0.048, 0.643, 0.2681], ["Al", "2i", 0.4219, 0.6749, 0.0592], ["Si", "2i", 0.1891, 0.9771, 0.8884], ["Si", "2i", 0.2657, 0.0253, 0.5227], ["Si", "2i", 0.4589, 0.5848, 0.6484]], "relaxed_in": "r²SCAN", "starting_structure": "a guess, made by putting other elements into another crystal's structure, and relaxing or resizing it with learned potentials"}, "ground_state": {"method": "r²SCAN", "program": "our DFT code", "energy_above_hull_meV_per_atom": 0, "magnetic_order": "none"}, "notes_on_the_results": {"notes": ["Aligned by the mean electrostatic potential, HSE06's valence-band top lies 0.27 eV below r²SCAN's, and its conduction-band bottom 0.13 eV above r²SCAN's, whose gap is 0.21 eV with the supercell's settings. Unless it is said below, a deep level stays put while those edges move, so its depth changes by that edge's shift.", "The level (+2/0) takes more than one electron at once, but there the charge +1 lies 0.09 eV higher by a hydrogen-like estimate, so near that a negative U isn't shown. At a charge of 0 the electron has a wide orbital made of the band's own states, so that electron's energy is counted from the conduction-band bottom, and moves with it from r²SCAN to HSE06.", "At a charge of +2, it has 3 Si at 2.31 to 2.57 Å, 5 Ru at 2.37 to 2.71 Å and 2 Al at 2.44 to 2.69 Å, and one Al atom has moved 1.3 Å away from it. At a charge of +4, it has 5 Ru at 2.34 to 2.76 Å, 3 Si at 2.36 to 2.59 Å and 2 Al at 2.42 to 2.70 Å, and one Al atom has moved 1.3 Å away from it. At a charge of 0, it has 3 Si at 2.31 to 2.60 Å, 4 Ru at 2.37 to 2.58 Å and 2 Al at 2.46 to 2.65 Å, and one Al atom has moved 1.2 Å away from it.", "From its element at 0 K, whatever else that would form, it costs 0.07 eV less.", "The following capture's numbers are only for information, and aren't settled, since the energy of one of its two charges isn't. At a charge of +4 the defect can capture an electron from the conduction-band bottom, which frees 0.33 eV. The atoms then move, by 1.0 amu^½ Å in mass-weighted distance, and give 0.10 eV to phonons, so the emission peaks at 0.23 eV. Of that relaxation, 0.02 eV is the correction for the cell's size, mostly for the ions' polarisation beyond it. The motion and its forces are only those within the cell. They relax too little within the cell for the phonons' energy to be told from noise, but by a classical estimate the band is 0.17 eV wide at half its height at 300 K. As it came, that energy is 36 meV, for a Huang–Rhys factor of 2.8, which is only for information. The two states' parabolas cross 0.13 eV up, which is the classical barrier to capture without light. Any error in HSE06's gap passes into these energies. This capture is at the level (+4/+3), 0.27 eV above the valence-band top and 0.33 eV below the conduction-band bottom. That isn't among the levels above, since the state at a charge of +3 misses being stable by 0.10 eV where it comes nearest. In that state, with one unpaired electron and 58% of the atoms' spin on four Ru, it has 3 Si at 2.32 to 2.57 Å, 5 Ru at 2.36 to 2.72 Å and 2 Al at 2.43 to 2.70 Å, and one Al atom has moved 1.3 Å away from it.", "This method has missed carriers that trap themselves on low-spin Co in its oxides, so it may miss one on Ru here, and a level near a band edge may in truth be deeper. No run was made at a negative charge, since the search stops where PBEsol shows no level of the defect's own for more electrons, so such a state isn't ruled out.", "At a charge of +4, but for the move of the valence-band top to HSE06's, holes are bound hardly more deeply than in the perfect crystal, if at all, and may lie on the host. So that charge isn't counted. Whether a charge more positive than +2 is stable isn't known, since that turns on an energy that this method can't give.", "These numbers aren't settled, and are only for information. With the Fermi level at the valence-band top, the formation energy came out at 2.86 eV at a charge of +4 and 3.13 eV at +3. Counted from the valence-band top, the runs put the level (+4/+2) at 0.17 eV."], "on_the_method": {"known_error": "This sort of defect wasn't checked systematically, but donors' levels deeper than 0.1 eV were 0.4 eV from measured ones on average, and anion vacancies' 0.6 eV; formation energies were 0.5 eV off for Schottky and Frenkel pairs, nearly all in halides, and a like calculation of neutral oxygen vacancies was 0.8 eV off."}}, "run_times": {"this_property": ["Our DFT code, r²SCAN single point (16 atoms, 45 k-points): 10 s on 4 vCPUs (AMD EPYC).", "Our DFT code, HSE06 single point with band energies, 2 runs (16 atoms, 72 k-points): 4.1 min (bands at 5 k-points) and 4.9 min (bands at 7 k-points) on 16 vCPUs (AMD EPYC).", "Our DFT code, r²SCAN single point with band energies (16 atoms, 96 k-points, bands at 4 k-points): 7 s on 16 vCPUs (AMD EPYC).", "Our DFT code, r²SCAN DFPT permittivity and Born charges with their ground state (16 atoms, 45 k-points): 2.4 min on 16 vCPUs (AMD EPYC).", "Our DFT code, r²SCAN DFPT Γ-point phonons with their ground state (16 atoms, 45 k-points): 44 s on 16 vCPUs (AMD EPYC).", "pydefect, finite-size charge corrections, 20 runs: 2 to 3 s each on 4 vCPUs (AMD EPYC), summing to 51 s.", "Its runs, timed or not, include those on the perfect crystal, and any on an element, but not those behind its hull of competing phases."]}}